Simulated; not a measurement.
{"material": "amorphous SiO₂/largely crystalline HfO₂ with an oxide layer of 75% W and 25% Nb", "family": "dipole layers between amorphous silica and largely crystalline hafnia", "design": {"dopant": "W", "codopant": "Nb", "share": 25}, "added_cations_1e14_per_cm2": {"Nb": 1.81, "W": 5.44}, "method": "Learned potentials made this structure. NEP89 quenched the two films, and PET-MAD relaxed them, and then, with every mass set to 25 u, melted the middle of the stack at 5000 K, held it at 3200 K for 4.5 ps, cooled it to 1400 K in 9 ps and then to 100 K, and relaxed it. r²SCAN at 500 eV (PAW, Γ point, dipole correction) then relaxed it for up to 12 steps, towards 0.12 eV/Å. Atoms tagged 0 stayed where the potentials put them, and those tagged 2 moved as one body. The undoped stacks' and crystalline oxides' values were calculated beforehand in the DFT code, with the same PAW files. A threshold shift is the vacuum step of a blank, which is the same stack with a layer of HfO₂, less this stack's.", "check_against_measurements": "This method missed its check: for six elements, differences between mean shifts were 0.32 V off, where 0.25 was allowed and predicting no change gives 0.44. That supports a large change's direction, and not its size. The other quantities are unchecked. No measured shift was compared for Nb. No measured shift was compared for W.", "limits": "There is no silicon channel, gate metal or fixed charge, and the layer was put at the interface by hand. The potentials have no explicit long-range electrostatics. PET-MAD's energies favour large dipoles more than r²SCAN's do, so it probably exaggerates differences between layers. The slab's free faces can set its gap. The melt's height is fixed by an assumed volume for each oxide, which the added thickness mostly repeats.", "note": "This is one small glass. Its step scatters from glass to glass by 0.6 to 1.2 V, depending on the layer, so only the mean of many is a prediction. A state's shares are as the DFT code divides it among the atoms, and another division would give other shares.", "zero_of_the_shifts": "The blank only adds HfO₂ to HfO₂, which should shift nothing, yet its vacuum step lies 0.26 ± 0.05 V from that of the stack with no layer, for an unknown cause. So the zero of these shifts is unsure by about that much, and those from the blank were mostly more negative than the measured ones. This layer's mean shift is negative from the blank and positive from the stack with no layer, so the calculation doesn't show which way it moves a threshold.", "threshold_shift_of_all_cells_V": {"mean": -0.154, "standard_error": 0.077, "cells": 127, "mean_from_the_stack_with_no_layer": 0.11}, "r2SCAN": {"vacuum_step_hafnia_less_silica_eV": -1.353, "slab_gap_eV": 3.24, "highest_filled_state_shares": {"O": 0.95, "Si": 0.0, "Hf": 0.05, "Nb": 0.0, "W": 0.0}, "lowest_empty_state_shares": {"O": 0.39, "Si": 0.01, "Hf": 0.01, "Nb": 0.05, "W": 0.54}, "threshold_shift_V": 0.077, "largest_force_left_eV_per_angstrom": 0.105, "dopants": {"Nb": {"effective_coordination_number": 3.95, "oxygen_bond_angstrom": 1.882, "share_of_its_oxygens_on_Si": 0.11, "share_of_its_oxygens_on_Hf": 0.11}, "W": {"effective_coordination_number": 4.28, "oxygen_bond_angstrom": 1.825, "share_of_its_oxygens_on_Si": 0.12, "share_of_its_oxygens_on_Hf": 0.28}}, "Si_O_Si_bridges": 46, "oxygens_on_one_Si": 4, "O_O_bonds": 0}, "structure_from_the_learned_potentials": {"cell_angstrom": [10.5, 10.5, 31.0], "elements": "O O O O O O Si O Si Si Si O O O O O Si Si Si O O O O O O Si Si Si O O O Si O O O O Si O O O O Si O O O O Si Si O O Si Si O O Si O O O O O Si Si Si Si O O O Si O O O Si O O Hf O O Hf Hf Hf O O O Hf O O O O Hf O O O Hf O O Hf O O O O Hf O Hf O O Hf O O O O O O Hf Hf Hf O Hf Hf O O O Hf Hf O Hf O O O Hf O Hf O O O O O O O O Hf Hf O O Hf O Nb W O O O O W W Nb W O O O O W O O O O O O O O O W O O O O O", "tags": "0100011001001011101011011001110111101000011011110111000011000001101010102222111211211221221221212221112212222111221111111222111212112121212222111111111111111111111111111111111", "positions_angstrom": [[2.609, 7.785, 8.467], [6.582, 4.97, 11.71], [5.663, 5.964, 8.684], [4.306, 8.141, 6.519], [8.296, 1.01, 6.356], [6.623, 7.555, 12.033], [8.77, 1.984, 11.935], [8.242, 5.737, 7.679], [5.286, 4.387, 8.618], [9.931, 4.722, 11.847], [10.488, 8.053, 6.633], [6.395, 3.799, 7.609], [2.978, 3.736, 12.667], [2.153, 3.563, 5.899], [5.3, 3.594, 10.019], [1.126, 9.904, 9.684], [2.315, 4.939, 11.823], [8.825, 5.439, 6.193], [1.266, 8.314, 9.27], [3.838, 4.085, 7.956], [4.758, 0.733, 10.492], [3.104, 6.357, 11.997], [0.274, 1.742, 6.189], [7.464, 2.484, 11.093], [5.548, 9.897, 12.578], [6.728, 1.001, 6.686], [0.624, 3.317, 6.433], [4.208, 10.399, 11.79], [7.795, 6.738, 9.954], [9.654, 0.96, 11.012], [6.477, 1.127, 8.314], [5.834, 0.135, 9.444], [0.844, 5.188, 12.451], [6.897, 9.759, 10.344], [5.367, 2.798, 12.598], [6.797, 8.0, 7.703], [0.901, 3.653, 9.566], [1.538, 8.068, 6.115], [9.853, 0.628, 8.383], [2.889, 5.972, 6.444], [6.051, 10.086, 6.262], [2.36, 7.822, 11.916], [1.126, 2.064, 9.852], [4.785, 4.361, 5.539], [3.346, 1.03, 12.555], [2.15, 4.454, 10.262], [3.865, 2.476, 13.095], [0.189, 0.74, 9.757], [9.567, 6.902, 5.895], [10.088, 4.333, 10.263], [6.817, 9.159, 11.876], [7.464, 6.298, 11.475], [9.976, 4.324, 5.863], [4.895, 9.647, 8.584], [7.15, 6.618, 8.496], [6.222, 2.207, 5.702], [1.639, 8.25, 13.299], [1.268, 7.604, 10.72], [7.487, 4.775, 5.43], [0.604, 3.731, 7.988], [3.409, 4.463, 6.422], [5.507, 8.925, 7.265], [6.265, 3.812, 5.988], [6.183, 3.447, 11.364], [3.353, 9.049, 11.497], [0.049, 7.833, 8.285], [8.307, 1.266, 13.306], [2.859, 7.511, 6.884], [8.898, 5.928, 12.13], [9.984, 9.557, 6.284], [8.236, 9.41, 12.611], [9.77, 0.587, 6.776], [8.874, 3.592, 23.556], [1.882, 8.842, 23.563], [7.125, 10.256, 24.041], [3.625, 1.196, 25.57], [0.203, 4.698, 21.946], [3.595, 0.592, 20.187], [1.862, 3.322, 21.37], [5.376, 2.343, 25.144], [1.185, 4.301, 19.655], [3.814, 4.327, 18.846], [3.63, 8.888, 25.521], [0.239, 0.659, 20.131], [6.064, 4.357, 19.752], [1.878, 6.121, 23.753], [7.128, 6.447, 25.565], [10.489, 6.682, 18.224], [7.126, 5.006, 24.04], [1.877, 3.593, 23.559], [8.76, 1.313, 15.868], [5.38, 3.59, 23.557], [3.626, 10.255, 24.045], [5.522, 6.955, 19.991], [8.876, 8.84, 23.559], [7.219, 5.94, 20.436], [0.128, 6.447, 25.568], [5.375, 0.869, 23.756], [7.127, 1.198, 25.566], [0.216, 2.157, 21.586], [0.008, 5.939, 20.244], [4.557, 2.222, 17.153], [8.876, 2.344, 25.141], [3.628, 3.638, 25.515], [3.687, 7.468, 21.617], [1.879, 7.592, 25.145], [1.877, 0.87, 23.755], [0.126, 1.198, 25.568], [3.629, 6.445, 25.566], [3.616, 9.982, 21.909], [8.849, 4.626, 20.1], [3.632, 4.728, 21.641], [0.127, 10.257, 24.044], [3.627, 5.006, 24.039], [8.919, 8.597, 21.484], [1.768, 1.786, 16.632], [5.309, 3.297, 21.418], [3.675, 6.095, 19.932], [7.057, 4.705, 21.998], [1.893, 9.828, 19.988], [7.002, 2.197, 21.652], [5.378, 7.593, 25.141], [1.877, 2.343, 25.143], [0.126, 8.888, 25.519], [5.413, 8.5, 21.455], [3.598, 7.48, 18.313], [9.589, 8.351, 14.504], [8.877, 0.867, 23.753], [1.888, 8.457, 21.486], [5.375, 8.841, 23.557], [6.916, 0.756, 20.124], [7.178, 7.451, 21.847], [5.378, 6.118, 23.751], [5.246, 1.912, 19.765], [7.124, 8.889, 25.516], [3.567, 2.136, 21.611], [7.127, 3.64, 25.517], [8.817, 1.669, 20.066], [0.124, 3.64, 25.515], [0.127, 5.008, 24.041], [8.878, 7.593, 25.144], [8.878, 6.12, 23.754], [0.068, 7.421, 21.723], [8.864, 3.19, 21.477], [9.673, 3.456, 17.582], [0.791, 8.872, 14.904], [8.667, 1.757, 17.546], [1.944, 1.892, 19.623], [9.501, 9.466, 19.599], [8.763, 7.171, 19.928], [2.116, 7.856, 16.012], [8.713, 10.192, 14.254], [9.547, 8.207, 18.104], [1.007, 3.263, 17.974], [3.322, 1.19, 16.178], [3.622, 10.374, 17.694], [9.519, 3.303, 12.505], [1.847, 6.842, 20.152], [0.056, 9.985, 21.902], [5.394, 3.676, 18.023], [1.715, 4.366, 16.886], [5.579, 4.904, 16.877], [7.264, 9.991, 21.729], [10.342, 1.131, 18.142], [3.795, 2.232, 14.706], [7.406, 9.795, 15.25], [8.045, 7.895, 17.373], [2.956, 10.151, 15.3], [7.611, 0.404, 18.218], [3.534, 8.578, 16.923], [0.149, 0.098, 14.536], [7.141, 2.901, 17.824], [0.016, 9.101, 16.873], [4.95, 8.27, 16.055], [5.316, 9.871, 19.974]]}, "structure_after_r2SCAN": {"cell_angstrom": [10.5, 10.5, 31.0], "elements": "O O O O O O Si O Si Si Si O O O O O Si Si Si O O O O O O Si Si Si O O O Si O O O O Si O O O O Si O O O O Si Si O O Si Si O O Si O O O O O Si Si Si Si O O O Si O O O Si O O Hf O O Hf Hf Hf O O O Hf O O O O Hf O O O Hf O O Hf O O O O Hf O Hf O O Hf O O O O O O Hf Hf Hf O Hf Hf O O O Hf Hf O Hf O O O Hf O Hf O O O O O O O O Hf Hf O O Hf O Nb W O O O O W W Nb W O O O O W O O O O O O O O O W O O O O O", "tags": "0100011001001011101011011001110111101000011011110111000011000001101010102222111211211221221221212221112212222111221111111222111212112121212222111111111111111111111111111111111", "positions_angstrom": [[2.609, 7.785, 8.467], [6.625, 4.977, 11.712], [5.663, 5.964, 8.684], [4.306, 8.141, 6.519], [8.296, 1.01, 6.356], [6.671, 7.567, 12.05], [8.821, 2.006, 11.933], [8.242, 5.737, 7.679], [5.286, 4.387, 8.618], [9.98, 4.739, 11.843], [10.488, 8.053, 6.633], [6.395, 3.799, 7.609], [3.029, 3.732, 12.638], [2.153, 3.563, 5.899], [5.332, 3.599, 10.02], [1.138, 9.908, 9.667], [2.364, 4.942, 11.802], [8.825, 5.439, 6.193], [1.27, 8.317, 9.268], [3.838, 4.085, 7.956], [4.796, 0.744, 10.496], [3.157, 6.359, 11.961], [0.274, 1.742, 6.189], [7.514, 2.5, 11.093], [5.601, 9.918, 12.593], [6.728, 1.001, 6.686], [0.624, 3.317, 6.433], [4.26, 10.403, 11.791], [7.799, 6.742, 9.95], [9.695, 0.976, 11.012], [6.477, 1.127, 8.314], [5.849, 0.127, 9.443], [0.899, 5.192, 12.442], [6.918, 9.758, 10.347], [5.417, 2.788, 12.583], [6.797, 8.0, 7.703], [0.931, 3.653, 9.559], [1.538, 8.068, 6.115], [9.853, 0.628, 8.383], [2.889, 5.972, 6.444], [6.051, 10.086, 6.262], [2.431, 7.831, 11.887], [1.157, 2.062, 9.83], [4.785, 4.361, 5.539], [3.394, 1.024, 12.564], [2.184, 4.456, 10.244], [3.917, 2.477, 13.083], [0.21, 0.746, 9.744], [9.567, 6.902, 5.895], [10.127, 4.337, 10.262], [6.865, 9.169, 11.889], [7.5, 6.309, 11.479], [9.976, 4.324, 5.863], [4.895, 9.647, 8.584], [7.15, 6.618, 8.496], [6.222, 2.207, 5.702], [1.762, 8.29, 13.285], [1.301, 7.621, 10.724], [7.487, 4.775, 5.43], [0.604, 3.731, 7.988], [3.409, 4.463, 6.422], [5.507, 8.925, 7.265], [6.265, 3.812, 5.988], [6.228, 3.457, 11.358], [3.431, 9.048, 11.455], [0.049, 7.833, 8.285], [8.386, 1.28, 13.311], [2.859, 7.511, 6.884], [8.946, 5.946, 12.113], [9.984, 9.557, 6.284], [8.292, 9.41, 12.614], [9.77, 0.587, 6.776], [9.084, 3.622, 23.563], [2.091, 8.873, 23.57], [7.334, 10.286, 24.049], [3.834, 1.227, 25.577], [0.418, 4.737, 21.95], [3.795, 0.639, 20.195], [2.068, 3.363, 21.378], [5.586, 2.374, 25.151], [1.409, 4.368, 19.664], [4.016, 4.39, 18.819], [3.84, 8.918, 25.528], [0.445, 0.71, 20.137], [6.242, 4.422, 19.765], [2.087, 6.151, 23.761], [7.337, 6.477, 25.573], [10.701, 6.725, 18.246], [7.336, 5.036, 24.047], [2.087, 3.623, 23.566], [8.932, 1.408, 15.885], [5.589, 3.62, 23.564], [3.835, 10.286, 24.052], [5.73, 7.025, 19.992], [9.086, 8.871, 23.567], [7.418, 5.989, 20.445], [0.338, 6.477, 25.575], [5.585, 0.899, 23.763], [7.336, 1.228, 25.573], [0.425, 2.197, 21.598], [0.218, 5.994, 20.263], [4.749, 2.242, 17.142], [9.085, 2.374, 25.148], [3.837, 3.669, 25.522], [3.9, 7.51, 21.618], [2.088, 7.622, 25.153], [2.086, 0.901, 23.762], [0.336, 1.229, 25.575], [3.838, 6.475, 25.573], [3.822, 10.013, 21.914], [9.058, 4.676, 20.124], [3.836, 4.77, 21.636], [0.336, 10.288, 24.051], [3.836, 5.036, 24.047], [9.128, 8.641, 21.491], [1.959, 1.876, 16.683], [5.509, 3.348, 21.425], [3.884, 6.157, 19.93], [7.259, 4.745, 22.001], [2.101, 9.874, 19.997], [7.198, 2.239, 21.648], [5.587, 7.623, 25.149], [2.086, 2.374, 25.151], [0.335, 8.919, 25.526], [5.624, 8.547, 21.458], [3.784, 7.534, 18.292], [9.735, 8.403, 14.484], [9.086, 0.898, 23.76], [2.098, 8.503, 21.496], [5.584, 8.871, 23.564], [7.114, 0.815, 20.126], [7.384, 7.486, 21.86], [5.587, 6.148, 23.758], [5.436, 1.973, 19.758], [7.334, 8.92, 25.523], [3.774, 2.174, 21.625], [7.336, 3.67, 25.525], [9.029, 1.718, 20.084], [0.333, 3.67, 25.522], [0.336, 5.038, 24.048], [9.087, 7.623, 25.152], [9.087, 6.15, 23.761], [0.269, 7.461, 21.743], [9.069, 3.233, 21.488], [9.848, 3.518, 17.609], [0.948, 8.916, 14.9], [8.872, 1.802, 17.57], [2.142, 1.947, 19.638], [9.714, 9.502, 19.603], [8.966, 7.219, 19.939], [2.264, 7.868, 15.984], [8.843, 10.206, 14.231], [9.731, 8.233, 18.112], [1.183, 3.352, 17.978], [3.482, 1.231, 16.203], [3.794, 10.404, 17.694], [9.57, 3.322, 12.503], [2.058, 6.901, 20.167], [0.264, 10.024, 21.904], [5.588, 3.698, 18.039], [1.874, 4.454, 16.888], [5.822, 4.891, 16.864], [7.474, 10.034, 21.723], [10.543, 1.177, 18.144], [3.883, 2.253, 14.697], [7.571, 9.865, 15.287], [8.236, 7.865, 17.392], [3.015, 10.19, 15.348], [7.84, 0.427, 18.231], [3.676, 8.62, 16.89], [0.269, 0.136, 14.52], [7.326, 2.92, 17.922], [0.181, 9.132, 16.867], [5.082, 8.323, 16.002], [5.52, 9.934, 19.988]]}, "run_times": ["melt and quench of 2 cells with the learned potential PET-MAD, 64 runs (175 atoms): 2,221 to 6,387 s each on 4 vCPUs (AMD EPYC, Intel Xeon).", "r²SCAN relaxation, 128 runs (175 atoms): 112 to 1,471 s each on 16 vCPUs (AMD EPYC, Intel Xeon).", "HSE06 single point, 4 runs (175 atoms): 628 to 1,194 s each on 16 vCPUs (AMD EPYC, Intel Xeon)."]}